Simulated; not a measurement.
{"material": "Fd-3m MgCu₂(100) on Fm-3m LaBi(100)", "family": "joints between two conductors", "design": {"substrate": "LaBi", "film": "MgCu2", "fit": 1}, "method": "One abrupt interface between two stoichiometric slabs in vacuum, at 0 K, with the film strained to the substrate. Indices are on the axes of each space group's standard setting. Each crystal was relaxed beforehand in r²SCAN+rVV10 in VASP. The learned potential PET-MAD ranked its faces and endings, and with D3 chose the arrangement, and but for magnetic metals and some other magnets set the film's thinning and inner displacements and each slab's far face, which DFT holds as they are. r²SCAN+rVV10 in our DFT code (PAW, 480 eV, dipole correction) relaxed up to 6 Å on each side of the interface, and the same atoms of each slab alone, for up to three pairs of endings. The values are those of the pair with the highest work of separation less the cost of its two cuts, which is the potential's less what the bare slabs gain in DFT.", "check_against_measurements": {"summary": "The works were compared with published values for 30 pairs. The 6 pairs of solid elements, whose values rest on estimated surface energies, were 0.27 J/m² off (root mean square), but the 24 of a metal on a carbide, nitride or boride, mostly measured as liquid drops and then raised by 28% (the median by which the solid metals' calculated surface energies exceed their liquids' measured surface tensions), were 1.3 J/m² too high on average, and their differences hardly beat predicting none (1.15 against 1.26 J/m²). The work functions of 41 faces, nearly all of elements, were 0.31 eV off, and 0.11 eV too low on average. Works between other compounds, and the distance, are unchecked. About a fifth of the library was added after this comparison: most of its magnets, ordered alloys and semimetals, every crystal of over 24 atoms, and those with Pr, Nd or a noble gas.", "properties": {"work of separation": {"bar": "missed, with an error in a change of 1.18 J/m², against a bar of 0.45 and 1.44 for predicting no change", "least_change_taken_as_resolved": "1.45 J/m²"}, "contact potential": {"bar": "missed, with an error in a change of 0.41 eV, against a bar of 0.30 and 0.82 for predicting no change", "least_change_taken_as_resolved": "0.45 eV"}}}, "warnings": ["Nothing tests how far the two crystals would react in time, or whether this interface could be grown. Other faces, endings or oxygen contents can give very different values."], "caution": "Some of these results are doubtful; see the notes after them.", "substrate": {"formula": "LaBi", "space_group": "Fm-3m", "lattice_lengths_A": [6.63, 6.63, 6.63], "face": "(100)", "cells_in_the_ending": 1, "outer_planes_before_relaxing": "LaBi, LaBi at 3.3 Å", "on_the_relaxed_bare_face": "each element's outermost atom lies at a depth of 0.0 Å for Bi and 0.2 Å for La", "bare_work_function_eV": 3.82}, "film": {"formula": "MgCu2", "space_group": "Fd-3m", "lattice_lengths_A": [6.94, 6.94, 6.94], "face": "(100)", "cells_in_the_ending": 1, "outer_planes_before_relaxing": "Cu₂, Mg at 0.9 Å, Cu₂ at 1.7 Å, Mg at 2.6 Å", "on_the_relaxed_bare_face": "each element's outermost atom lies at a depth of 0.0 Å for Cu and 0.6 Å for Mg", "note": "The lattice lengths are the unstrained crystal's, and the bare levels the strained film's.", "bare_work_function_eV": 4.38}, "fit": "1 cell of MgCu₂(100) on 1 of LaBi(100), with [01-1] along [011], in 22.0 Å² and 29 atoms; the film is strained by −4.5% and −4.5% in the plane and +4.4% along its normal", "values": {"work_of_separation_J_per_m2": 1.89, "shortest_distance_across_A": 2.65, "contact_potential_eV": 0.56}, "standard_errors": {"contact_potential_eV": 0.09}, "definitions": {"work_of_separation_J_per_m2": "The energy to part the interface into two relaxed slabs, with the film still strained.", "shortest_distance_across_A": "The shortest distance between an atom of the substrate and one of the film.", "contact_potential_eV": "The film's work function less the substrate's, on the bare faces that join.", "standard_errors": "Rough allowances for tied endings, a field in a slab, charge in r²SCAN's bands or a semimetal's gap on the k-mesh. They aren't statistical, and leave out the method's own error."}, "search": ["the learned potential PET-MAD, with D3's dispersion, relaxed 32 placings of 2 pairs of endings, and has a work of separation of 2.08 J/m² for this one", "LaBi ends, before relaxing and in one cell of its face, in LaBi, LaBi at 3.3 Å", "MgCu₂ ends, before relaxing and in one cell of its face, in Cu₂, Mg at 0.9 Å, Cu₂ at 1.7 Å, Mg at 2.6 Å"], "other_endings": ["in the same DFT with MgCu₂ ending in Mg, Cu₂ at 0.9 Å, Mg at 1.7 Å, Cu₂ at 2.6 Å, which ranks 0.56 J/m² behind: contact potential −0.14 eV and work of separation 1.34 J/m², with a bare work function of 3.68 eV for MgCu₂ and Mg–Bi nearest across (its joined cell's furthest atom, of La, moved 0.22 Å)"], "bonding": "shortest distance across 2.65 Å (Cu–Bi, the film's atom first); contacts within 1.17 times their covalent radii and 0.7 Å of both atoms' shortest: Cu–Bi 9.1 per nm² at 2.65 Å, Cu–La 13.6 per nm² at 3.33–3.35 Å, Mg–La 9.1 per nm² at 3.75 Å", "structure": {"cell_A": [[4.688, 0.0, 0.0], [0.0, 4.688, 0.0], [0.0, 0.0, 38.4]], "symbols": "La Bi La Bi La Bi La Bi Mg Cu Cu Mg Cu Cu Mg Cu Cu Mg Cu Cu Mg Cu Cu Mg Cu Cu Mg Cu Cu", "substrate_atoms": 8, "positions_from_the_learned_potential_A": [[2.34, 2.36, 7.49], [4.68, 0.02, 7.36], [4.69, 0.01, 10.65], [2.34, 2.35, 10.7], [2.37, 2.36, 13.94], [0.02, 0.01, 14.08], [0.02, 0.02, 17.5], [2.37, 2.35, 17.12], [0.03, 2.39, 31.04], [3.54, 0.04, 30.2], [1.22, 0.05, 30.2], [2.37, 2.39, 29.27], [0.03, 1.21, 28.41], [0.03, 3.56, 28.4], [2.38, 0.04, 27.49], [1.2, 2.38, 26.61], [3.55, 2.39, 26.61], [0.03, 0.04, 25.7], [2.38, 3.56, 24.83], [2.38, 1.21, 24.83], [0.03, 2.38, 23.93], [3.55, 0.04, 23.04], [1.2, 0.04, 23.04], [2.37, 2.38, 22.16], [0.03, 1.21, 21.24], [0.03, 3.56, 21.23], [2.37, 0.04, 20.38], [1.21, 2.38, 19.5], [3.54, 2.38, 19.5]], "relaxed_positions_A": [[2.34, 2.36, 7.49], [4.68, 0.02, 7.36], [4.69, 0.01, 10.65], [2.34, 2.35, 10.7], [2.35, 2.36, 13.94], [0.01, 0.02, 14.02], [0.02, 0.02, 17.45], [2.37, 2.36, 17.13], [0.02, 2.38, 31.12], [3.53, 0.04, 30.28], [1.21, 0.04, 30.28], [2.37, 2.38, 29.34], [0.03, 1.21, 28.48], [0.03, 3.56, 28.48], [2.37, 0.04, 27.57], [1.2, 2.38, 26.69], [3.55, 2.38, 26.69], [0.03, 0.04, 25.78], [2.37, 3.55, 24.91], [2.37, 1.21, 24.91], [0.03, 2.38, 23.97], [3.55, 0.04, 23.09], [1.2, 0.04, 23.09], [2.37, 2.38, 22.18], [0.03, 1.2, 21.26], [0.03, 3.56, 21.25], [2.37, 0.03, 20.38], [1.21, 2.38, 19.51], [3.54, 2.38, 19.51]], "largest_force_eV_per_A": 0.012}, "notes_on_the_results": {"warnings": ["LaBi has few states at its Fermi level, which its faces, strain or doping can therefore move, and it's calculated without spin–orbit coupling. On this k-mesh its slab shows a gap of 0.19 eV, within which that level is unsure, and the standard errors allow half of it."]}, "run_times": ["structure search with the learned potential PET-MAD and D3 (29 atoms): 111 s on 16 vCPUs (AMD EPYC).", "r²SCAN+rVV10 relaxation of a slab in our DFT code, 5 runs (8 to 29 atoms): 27 to 81 s each on 16 vCPUs (AMD EPYC).", "r²SCAN+rVV10 single point of a slab in our DFT code, 5 runs (8 to 29 atoms): 19 to 148 s each on 16 vCPUs (AMD EPYC, Intel Xeon)."]}